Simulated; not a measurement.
{"series": "Ions by the loss of Cl from MoCl(PMe3)ₙ, in the gas", "what_changes": "the number of PMe3 ligands, n", "about": "These values are gathered from the members' own records, and the series may have further members that aren't given here. A pair of members is compared in the methods that have both. The methods disagree on it if two put it in opposite orders, each by more than any stated margin, and it's otherwise too close to tell if one is within that margin. Signs are counted likewise. A percentage is null where the mean size is within the margin. Agreement between methods doesn't show that they're right.", "quantities": [{"quantity": "the threshold at 0 K of dissociative attachment, with the electron on what is lost, in eV", "methods_and_checks": ["A threshold is the least energy that an electron has to bring for the parts at rest, with no barrier or resonance calculated, and a negative one means that the step gives out energy. Single points in PySCF, in a triple-zeta basis with diffuse functions (quadruple zeta for CCSD(T)), on ωB97X-D3(BJ) structures, with a shared spin–orbit shift and, unless the value is vertical, zero-point energy. A member may never have been made. Each ion has the lowest form that any start reached. Other isomers weren't searched for, and may lie lower. Thresholds of attachment aren't checked against measurements."], "members": [{"member": "e⁻ + MoCl → Mo + Cl⁻", "ωB97M-V": 0.26, "PBE0-D3(BJ)": 0.23, "r²SCAN-D4": 0.2, "B2GP-PLYP-D3(BJ)": 0.33, "CCSD(T)": 0.2}, {"member": "e⁻ + MoCl(PMe3) → Mo(PMe3) + Cl⁻", "note": "The quintet of Mo(PMe3) lies too close to its septet to be sure of its spin.", "ωB97M-V": 1.47, "PBE0-D3(BJ)": 1.48, "r²SCAN-D4": 1.45, "B2GP-PLYP-D3(BJ)": 1.58, "CCSD(T)": 1.49}, {"member": "e⁻ + MoCl(PMe3)2 → Mo(PMe3)2 + Cl⁻", "ωB97M-V": 1.3, "PBE0-D3(BJ)": 1.6, "r²SCAN-D4": 1.66, "B2GP-PLYP-D3(BJ)": 1.55}], "agreement": {"margin": 0.05, "all methods": {"on_each_member's_sign": {"agree": 3, "disagree": 0}, "on_each_pair's_order": {"agree": 2, "disagree": 1}}, "PBE0-D3(BJ) against ωB97M-V": {"on_each_member's_sign": {"agree": 3, "disagree": 0}, "on_each_pair's_order": {"agree": 2, "disagree": 1}, "mean_difference": 0.0933, "mean_absolute_difference_as_percent_of_the_mean_size": 11.2, "mean_absolute_difference_in_changes_between_members_as_percent_of_their_mean_size": 27.3}, "r²SCAN-D4 against ωB97M-V": {"on_each_member's_sign": {"agree": 3, "disagree": 0}, "on_each_pair's_order": {"agree": 2, "disagree": 1}, "mean_difference": 0.0933, "mean_absolute_difference_as_percent_of_the_mean_size": 14.5, "mean_absolute_difference_in_changes_between_members_as_percent_of_their_mean_size": 34.7}, "B2GP-PLYP-D3(BJ) against ωB97M-V": {"on_each_member's_sign": {"agree": 3, "disagree": 0}, "on_each_pair's_order": {"agree": 2, "disagree": 0, "too_close_to_tell": 1}, "mean_difference": 0.143, "mean_absolute_difference_as_percent_of_the_mean_size": 14.2, "mean_absolute_difference_in_changes_between_members_as_percent_of_their_mean_size": 14.9}, "CCSD(T) against ωB97M-V": {"on_each_member's_sign": {"agree": 2, "disagree": 0}, "on_each_pair's_order": {"agree": 1, "disagree": 0}, "mean_difference": -0.02, "mean_absolute_difference_as_percent_of_the_mean_size": 4.6, "mean_absolute_difference_in_changes_between_members_as_percent_of_their_mean_size": 6.6}}}, {"quantity": "the threshold at 0 K of dissociative ionisation, in eV", "methods_and_checks": ["A threshold is the least energy that an electron has to bring for the parts at rest, with no barrier or resonance calculated, and a negative one means that the step gives out energy. Single points in PySCF, in a triple-zeta basis with diffuse functions (quadruple zeta for CCSD(T)), on ωB97X-D3(BJ) structures, with a shared spin–orbit shift and, unless the value is vertical, zero-point energy. A member may never have been made. Each ion has the lowest form that any start reached. Other isomers weren't searched for, and may lie lower. The check that follows covers only the members that are marked as within it. On 16 measured thresholds of dissociative ionisation (of halomethanes, three hydrides and three carbonyls), ωB97M-V is off by a mean of 0.25 eV (2.1%), which passes the limit of 3% that was set beforehand, as do its trends."], "members": [{"member": "e⁻ + MoCl → Mo⁺ + Cl + 2 e⁻", "ωB97M-V": 10.76, "PBE0-D3(BJ)": 10.94, "r²SCAN-D4": 11.25, "B2GP-PLYP-D3(BJ)": 10.81, "CCSD(T)": 10.81}, {"member": "e⁻ + MoCl(PMe3) → Mo(PMe3)⁺ + Cl + 2 e⁻", "ωB97M-V": 9.92, "PBE0-D3(BJ)": 9.9, "r²SCAN-D4": 10.01, "B2GP-PLYP-D3(BJ)": 9.9, "CCSD(T)": 9.99}, {"member": "e⁻ + MoCl(PMe3)2 → Mo(PMe3)2⁺ + Cl + 2 e⁻", "ωB97M-V": 8.92, "PBE0-D3(BJ)": 8.82, "r²SCAN-D4": 8.93, "B2GP-PLYP-D3(BJ)": 8.99}], "agreement": {"margin": 0.05, "all methods": {"on_each_member's_sign": {"agree": 3, "disagree": 0}, "on_each_pair's_order": {"agree": 3, "disagree": 0}}, "PBE0-D3(BJ) against ωB97M-V": {"on_each_member's_sign": {"agree": 3, "disagree": 0}, "on_each_pair's_order": {"agree": 3, "disagree": 0}, "mean_difference": 0.02, "mean_absolute_difference_as_percent_of_the_mean_size": 1.0, "mean_absolute_difference_in_changes_between_members_as_percent_of_their_mean_size": 15.2}, "r²SCAN-D4 against ωB97M-V": {"on_each_member's_sign": {"agree": 3, "disagree": 0}, "on_each_pair's_order": {"agree": 3, "disagree": 0}, "mean_difference": 0.197, "mean_absolute_difference_as_percent_of_the_mean_size": 2.0, "mean_absolute_difference_in_changes_between_members_as_percent_of_their_mean_size": 26.1}, "B2GP-PLYP-D3(BJ) against ωB97M-V": {"on_each_member's_sign": {"agree": 3, "disagree": 0}, "on_each_pair's_order": {"agree": 3, "disagree": 0}, "mean_difference": 0.0333, "mean_absolute_difference_as_percent_of_the_mean_size": 0.5, "mean_absolute_difference_in_changes_between_members_as_percent_of_their_mean_size": 4.9}, "CCSD(T) against ωB97M-V": {"on_each_member's_sign": {"agree": 2, "disagree": 0}, "on_each_pair's_order": {"agree": 1, "disagree": 0}, "mean_difference": 0.06, "mean_absolute_difference_as_percent_of_the_mean_size": 0.6, "mean_absolute_difference_in_changes_between_members_as_percent_of_their_mean_size": 2.4}}}, {"quantity": "the threshold at 0 K of dissociative attachment, with the electron on what remains, in eV", "methods_and_checks": ["A threshold is the least energy that an electron has to bring for the parts at rest, with no barrier or resonance calculated, and a negative one means that the step gives out energy. Single points in PySCF, in a triple-zeta basis with diffuse functions (quadruple zeta for CCSD(T)), on ωB97X-D3(BJ) structures, with a shared spin–orbit shift and, unless the value is vertical, zero-point energy. A member may never have been made. Each ion has the lowest form that any start reached. Other isomers weren't searched for, and may lie lower. Thresholds of attachment aren't checked against measurements."], "members": [{"member": "e⁻ + MoCl → Mo⁻ + Cl", "ωB97M-V": 3.23, "PBE0-D3(BJ)": 3.4, "r²SCAN-D4": 3.44, "B2GP-PLYP-D3(BJ)": 3.27, "CCSD(T)": 3.02}, {"member": "e⁻ + MoCl(PMe3) → Mo(PMe3)⁻ (as loosely held pieces) + Cl", "note": "Mo(PMe3)⁻ has 1 stretched or broken Mo–P bond (5.03 Å). Without the long bond, its pieces are Mo (Hirshfeld charge -0.84) and C3H9P (Hirshfeld charge -0.16). So this value isn't comparable with an intact ion's.", "ωB97M-V": 4.61, "PBE0-D3(BJ)": 4.9, "r²SCAN-D4": 4.94, "B2GP-PLYP-D3(BJ)": 4.85, "CCSD(T)": 4.54}, {"member": "e⁻ + MoCl(PMe3)2 → Mo(PMe3)2⁻ + Cl", "note": "The methods disagree on the spin of Mo(PMe3)2⁻: the quartet is lower in B2GP-PLYP-D3(BJ), by up to 0.08 eV. The relaxed Mo(PMe3)2⁻ is taken as the sextet in every method.", "ωB97M-V": 5.27, "PBE0-D3(BJ)": 5.03, "r²SCAN-D4": 4.95, "B2GP-PLYP-D3(BJ)": 5.16}], "agreement": {"margin": 0.05, "all methods": {"on_each_member's_sign": {"agree": 3, "disagree": 0}, "on_each_pair's_order": {"agree": 2, "disagree": 0, "too_close_to_tell": 1}}, "PBE0-D3(BJ) against ωB97M-V": {"on_each_member's_sign": {"agree": 3, "disagree": 0}, "on_each_pair's_order": {"agree": 3, "disagree": 0}, "mean_difference": 0.0733, "mean_absolute_difference_as_percent_of_the_mean_size": 5.3, "mean_absolute_difference_in_changes_between_members_as_percent_of_their_mean_size": 26.0}, "r²SCAN-D4 against ωB97M-V": {"on_each_member's_sign": {"agree": 3, "disagree": 0}, "on_each_pair's_order": {"agree": 2, "disagree": 0, "too_close_to_tell": 1}, "mean_difference": 0.0733, "mean_absolute_difference_as_percent_of_the_mean_size": 6.6, "mean_absolute_difference_in_changes_between_members_as_percent_of_their_mean_size": 31.9}, "B2GP-PLYP-D3(BJ) against ωB97M-V": {"on_each_member's_sign": {"agree": 3, "disagree": 0}, "on_each_pair's_order": {"agree": 3, "disagree": 0}, "mean_difference": 0.0567, "mean_absolute_difference_as_percent_of_the_mean_size": 3.0, "mean_absolute_difference_in_changes_between_members_as_percent_of_their_mean_size": 17.2}, "CCSD(T) against ωB97M-V": {"on_each_member's_sign": {"agree": 2, "disagree": 0}, "on_each_pair's_order": {"agree": 1, "disagree": 0}, "mean_difference": -0.14, "mean_absolute_difference_as_percent_of_the_mean_size": 3.6, "mean_absolute_difference_in_changes_between_members_as_percent_of_their_mean_size": 10.1}}}]}